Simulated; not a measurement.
{"formula": "RbK2HgF6", "space_group": "P2_1/c", "property": "Bader charges", "method": {"name": "r²SCAN, with Bader's analysis of the density", "program": "our DFT code", "known_error": "In our tests on over 100 crystals, our DFT code's and VASP's mean charges of an element differed by 0.01 e in the median, and by about 0.3 e at most, in perchlorates, where our DFT code's match a calculation with all the electrons."}, "notes": ["Sites are numbered by element in the order of the structure's list, and are given only where an element's atoms differ by 0.05 e or more.", "A Bader charge is not an oxidation state: in a salt it's usually smaller, and in an alloy it also counts how the atoms share the space.", "Our own script averages the atoms' charges, and gives any maximum of the density on a bond between two like atoms of a non-metal or metalloid to those atoms.", "The values leave out spin–orbit coupling.", "The remaining notes are on the crystal's structure and ground state.", "r²SCAN can choose the wrong magnetic order, or give one to a crystal that really has none."], "caution": "The crystal's structure or ground state is in some doubt; see the notes after the results.", "values": {"mean_charges_e": {"Rb": 0.91, "K": 0.9, "Hg": 1.59, "F": -0.72}, "charges_of_unlike_sites_e": {"F1": -0.67, "F2": -0.82, "F3": -0.66}, "mean_basin_volumes_Å3": {"Rb": 26.2, "K": 20.2, "Hg": 16.2, "F": 17.6}}, "structure": {"cell": {"a": 6.36, "b": 6.805, "c": 10.632, "beta": 123.36}, "sites": [["Rb", "2a", 0, 0, 0], ["K", "4e", 0.2083, 0.0512, 0.7339], ["Hg", "2d", 0.5, 0, 0.5], ["F", "4e", 0.1967, 0.1641, 0.4703], ["F", "4e", 0.2099, 0.7371, 0.3906], ["F", "4e", 0.4212, 0.0924, 0.2898]], "relaxed_in": "r²SCAN", "starting_structure": "a calculated one from the Alexandria database"}, "ground_state": {"method": "r²SCAN", "program": "our DFT code", "energy_above_hull_meV_per_atom": 14, "magnetic_order": "antiferromagnetic", "kind_of_order_is_decided_in_this_method": false}, "notes_on_the_results": {"notes": ["The basins leave out 2% of the cell, where the density is under 0.001 electrons per bohr³.", "The remaining notes are on the crystal's structure and ground state.", "The magnetic order is undecided, since the lowest states are too close to rank with confidence.", "The gap depends on the order: in r²SCAN and on the same k-points, another state, with a net moment of 1.0 μB per formula unit, has a gap that is 0.11 eV narrower.", "In r²SCAN, a gap as narrow as this crystal's is often half the real one, or less."]}, "run_times": {"this_property": ["Our DFT code, r²SCAN single point with Bader charges (40 atoms, 54 k-points, spin-polarised): 2.0 min on 16 vCPUs (Intel Xeon)."]}}